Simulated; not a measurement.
{"formula": "BaSnF6", "space_group": "R-3", "property": "point defect", "of": {"defect": "Sb on Sn's site"}, "method": {"name": "HSE06 supercell at one k-point, with the atoms held where r²SCAN left them after a search in PBEsol, and corrected for its size", "program": "VASP 6.6.1, with our DFT code for the band gap and the permittivities, and pydefect 0.10.1 for the correction", "known_error": "Twenty donors' levels were 0.13 eV from measured ones on average, but the eight deeper than 0.1 eV were 0.3 off and the worst 1.2."}, "notes": ["Charges from +1 to −1 were calculated, in a supercell of 64 atoms whose images lie 9.9 Å apart. There, at one mean-value k-point, away from Γ, VASP relaxed ten defect structures with PBEsol, and then, with r²SCAN, the best at each charge that the defect held. A relaxation stops, often at its first step in the second functional, once it is predicted to gain under 4 meV more in the first or 8 meV in the second, and that gain is counted. One that runs out of steps may have up to 50 meV left. The size correction (after Kumagai and Oba) uses a static permittivity of 8.5 to 8.6 by axis.", "VASP then ran HSE06 on three of the defect's structures and on the perfect cell, with the atoms held. Those are the states that were stable in r²SCAN or might become so, and the hybrid hasn't tested any other charge. The valence-band top is the perfect cell's highest level, moved by r²SCAN's step from its k-point to the true top, and the gap of 7.8 eV is HSE06's by our DFT code. These values leave out spin–orbit coupling, which hardly changes the ground state's gap.", "Only the nearest neighbours are listed, so longer bonds may be left out.", "The remaining notes are on the crystal's structure and ground state.", "The gap of a halide in r²SCAN is typically 25 to 35% too narrow, by our tests."], "caution": "Some of these results are doubtful; see the notes after them.", "values": {"host_band_gap_eV": 7.85, "stable_charges": [1, -1], "transition_levels": [{"charges": "+1/-1", "above_valence_band_eV": 5.67, "below_conduction_band_eV": 2.18}]}, "structure": {"cell": {"a": 7.407, "c": 7.383}, "sites": [["Ba", "3a", 0, 0, 0], ["Sn", "3b", 0, 0, 0.5], ["F", "18f", 0.0669, 0.2346, 0.6657]], "relaxed_in": "r²SCAN", "starting_structure": "a calculated one from the Materials Project"}, "ground_state": {"method": "r²SCAN", "program": "our DFT code", "energy_above_hull_meV_per_atom": 0, "magnetic_order": "none"}, "notes_on_the_results": {"notes": ["As the Fermi level rises through the gap, the defect's charge goes from +1 to −1. (+1/−1) lies 5.67 eV above the valence-band top and 2.18 eV below the conduction-band bottom. It takes more than one electron at once (negative U), and there the charge 0 lies 0.22 eV higher.", "Counting from the valence-band top, the study from r²SCAN's energies, in the same gap, has (+1/−1) at 5.62 eV.", "At a charge of +1, it has 6 F at 1.89 Å, where Sn had 6 F at 1.97 Å. At a charge of −1, it has 6 F at 2.08 to 2.32 Å, where Sn had 6 F at 1.97 Å.", "HSE06 often makes so wide a gap too narrow, by a few tenths of an eV or, in the widest, by over 2 eV, so levels may lie further from one edge or both than is given, and one just inside the true gap may be missed."]}, "run_times": {"this_property": ["Our DFT code, r²SCAN single point (8 atoms, 81 k-points): 6 s on 4 vCPUs (AMD EPYC).", "Our DFT code, HSE06 single point (8 atoms, 54 k-points): 15 s on 16 vCPUs (AMD EPYC).", "Our DFT code, r²SCAN single point with band energies (8 atoms, 160 k-points, bands at 4 k-points): 7 s on 4 vCPUs (AMD EPYC).", "Our DFT code, r²SCAN DFPT Γ-point phonons, permittivity and Born charges with their ground state (8 atoms, 81 k-points, further k-points of its own for the field's response): 13 s on 16 vCPUs (AMD EPYC).", "pydefect, finite-size charge corrections, 11 runs: 2 to 3 s each on 4 vCPUs (Intel Xeon), summing to 29 s.", "Its runs, timed or not, include those on the perfect crystal, and the semilocal search for the defect's structures."]}}